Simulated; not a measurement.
{"formula": "CdBr", "space_group": "C2/m", "property": "refractive index and optical absorption", "method": {"name": "r²SCAN+rVV10 by independent particles, moved to HSE06's gap, without excitons, local fields, phonons or spin–orbit coupling", "program": "dft", "known_error": "In our tests on 54 crystals with direct gaps over 1.2 eV, it missed the refractive index measured below the gap by 3% on average, while Abbe numbers were about a quarter too high, and absorption near the edge was often only half the measured."}, "notes": ["Local fields would lower the index and the absorption most for light polarised perpendicular to its layers. In our tests on four layered semiconductors, that index less the one within the layers was 0.2 to 0.6 too high, so a large birefringence may be half the real one, and a small one many times too small or of the wrong sign.", "The onsets share the error of HSE06's gap. In our tests on 31 oxides and halides of Zn, Cd, Ga, In, Ge, Sn or Sb, HSE06's gap was nearly always narrower than the measured one, by 0.55 eV on average.", "Coordinates of k are in the reciprocal axes of the conventional cell.", "The remaining notes are on the crystal's structure and ground state.", "The gap of a halide in r²SCAN+rVV10 is typically 25 to 35% too narrow, by our tests."], "structure": {"cell": {"a": 12.391, "b": 4.026, "c": 5.086, "beta": 112.9}, "sites": [["Cd", "4i", 0.1001, 0, 0.4657], ["Br", "4i", 0.336, 0, 0.8338]], "relaxed_in": "r²SCAN+rVV10", "starting_structure": "a calculated one from the Alexandria database"}, "values": {"refractive_index_at_long_wavelengths": 2.27, "electronic_permittivity": 5.17, "refractive_index_at_589_nm": 2.44, "refractive_index_at_589_nm_by_polarisation": {"nearly perpendicular to the ab plane": 2.28, "along b": 2.34, "at 7° from a": 2.69}, "birefringence_at_long_wavelengths": 0.277, "birefringence_at_589_nm": 0.406, "abbe_number": 8.9, "onset_of_direct_absorption_at_1_per_μm_eV": 3.05, "onset_above_band_gap_eV": 0.13, "onset_of_direct_absorption_at_10_per_μm_eV": 3.32, "direct_absorption_at_589_nm_per_μm": 0, "efficiency_of_an_ideal_solar_cell_0.5_μm_thick_by_direct_absorption_percent": 3.8}, "ground_state": {"method": "r²SCAN+rVV10", "program": "dft", "energy_above_hull_meV_per_atom": 63, "magnetic_order": "none"}, "notes_on_the_results": {"notes": ["Every transition is moved up by 0.43 eV, which makes the least direct gap 3.05 eV, as in HSE06. The band gap in HSE06 is 2.92 eV, and without phonons nothing is absorbed between the two.", "The transition across r²SCAN+rVV10's least direct gap, at the zone-boundary point k = (1, 0, 0), is allowed: its Kane energy 2|p|²/m is 3.21 eV, as a mean over polarisations.", "Some polarisation reaches 1 per μm at 3.05 eV, and at 3.43 eV all of them do, a spread of 0.38 eV. The first polarisation lies at 12° from a and the last along b, 90° apart.", "Up to 10 eV, the mean ε₂, smoothed by 0.1 eV, has peaks of 7.1 at 3.9 eV, 7.1 at 5.8 eV and 4.6 at 7.2 eV.", "Sunlight (AM1.5G) offers 2.3 mA/cm² above the band gap of 2.92 eV, of which a film 500 nm thick on a mirror, with no reflection at its front, absorbs 1.6 by direct transitions. With only the radiative loss of a perfect absorber with that gap, a film's efficiency would be 3.8%.", "The remaining notes are on the crystal's structure and ground state.", "The crystal's relaxation began in space group P-1 with 4 atoms in the primitive cell, and ended within 0.03 Å of the higher symmetry of space group C2/m."]}, "run_times": {"this_property": ["HSE06 single point with band energies, 2 runs (4 atoms, 84 k-points): 8 s (bands at 1 k-point) and 11 s (bands at 9 k-points) on 16 vCPUs (Intel Xeon).", "r²SCAN+rVV10 single point with independent-particle optics (4 atoms, 180 k-points, 49 bands, k·p interpolation between the k-points): 27 s on 4 vCPUs (Intel Xeon).", "r²SCAN+rVV10 single point with independent-particle optics (4 atoms, 180 k-points, 1 k-point for the optics, 10 empty bands): 11 s on 4 vCPUs (Intel Xeon).", "Together these used 7.6 vCPU-minutes."]}}